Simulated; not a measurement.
{"formula": "Mg30ZnNbO32", "space_group": "P4/mmm", "property": "refractive index and optical absorption", "method": {"name": "r²SCAN by independent particles, moved to HSE06's gap, without excitons, local fields, phonons or spin–orbit coupling", "program": "dft", "known_error": "We have no test on magnets, and in our tests on 54 other crystals with direct gaps over 1.2 eV, it missed the refractive index measured below the gap by 3% on average."}, "notes": ["In a magnet one shift for all transitions is crude, and those within an ion's own shell, which colour many such crystals, are missing.", "The onsets share the error of HSE06's gap. In our one test on a magnet of a 4d or 5d metal HSE06's gap was about 2 eV wider than the measured one, and in 44 magnetic insulators of 3d metals it missed by 0.7 eV on average.", "The remaining notes are on the crystal's structure and ground state.", "r²SCAN can choose the wrong magnetic order, or give one to a crystal that really has none."], "caution": "The crystal's structure or ground state is in some doubt; see the notes after the results.", "structure": {"cell": {"a": 8.454, "c": 8.448}, "sites": [["Mg", "1a", 0, 0, 0], ["Mg", "1b", 0, 0, 0.5], ["Mg", "2e", 0, 0.5, 0.5], ["Mg", "2f", 0, 0.5, 0], ["Mg", "4j", 0.2499, 0.2499, 0], ["Mg", "4k", 0.248, 0.248, 0.5], ["Mg", "8s", 0.2498, 0, 0.2497], ["Mg", "8t", 0.2477, 0.5, 0.2478], ["Zn", "1c", 0.5, 0.5, 0], ["Nb", "1d", 0.5, 0.5, 0.5], ["O", "2g", 0, 0, 0.2497], ["O", "2h", 0.5, 0.5, 0.2385], ["O", "4i", 0, 0.5, 0.2488], ["O", "4l", 0.2492, 0, 0], ["O", "4m", 0.2483, 0, 0.5], ["O", "4n", 0.2448, 0.5, 0], ["O", "4o", 0.2376, 0.5, 0.5], ["O", "8r", 0.2504, 0.2504, 0.25]], "relaxed_in": "r²SCAN", "starting_structure": "a calculated one from the Materials Project"}, "values": {"refractive_index_at_long_wavelengths": 1.74, "electronic_permittivity": 3.03, "refractive_index_at_589_nm": 1.76, "birefringence_at_long_wavelengths": 0.003, "birefringence_at_589_nm": 0.004, "abbe_number": null, "onset_of_direct_absorption_at_1_per_μm_eV": 5.27, "onset_above_band_gap_eV": 3.25, "onset_of_direct_absorption_at_10_per_μm_eV": 6.44, "direct_absorption_at_589_nm_per_μm": 0, "efficiency_of_an_ideal_solar_cell_0.5_μm_thick_by_direct_absorption_percent": 0.3}, "ground_state": {"method": "r²SCAN", "program": "dft", "energy_above_hull_meV_per_atom": 64, "magnetic_order": "ferromagnetic", "kind_of_order_is_decided_in_this_method": false}, "notes_on_the_results": {"notes": ["Every transition is moved up by 0.74 eV, which makes the least direct gap 2.05 eV, as in HSE06. The band gap in HSE06 is 2.02 eV, and without phonons nothing is absorbed between the two. The calculated cell is nearly 32 copies of a smaller one, whose bands it folds together, so the least direct gap here may be an indirect gap of that smaller cell.", "The transition across r²SCAN's least direct gap, at Γ in this cell's folded zone, is forbidden or nearly so: its Kane energy 2|p|²/m is under 0.01 eV. No transition at that point up to 3.0 eV higher has a mean Kane energy of 1 eV.", "Direct absorption that is under 1 per μm, but can still matter in a thick piece, begins at the least direct gap of 2.05 eV.", "The polarisations' onsets lie close together: their spread, from where one reaches 1 per μm to where all do, is 0.02 eV.", "The mean index rises by 0.0136 from 656 to 486 nm, for an Abbe number of 55.7, which doesn't count, since the crystal absorbs at or near those wavelengths.", "Sunlight (AM1.5G) offers 14.1 mA/cm² above the band gap of 2.02 eV, of which a film 500 nm thick on a mirror, with no reflection at its front, absorbs 0.2. With only the radiative loss of a perfect absorber with that gap, a film's efficiency would be 0.3%.", "The remaining notes are on the crystal's structure and ground state.", "The magnetic order is undecided, since the lowest states are too close to rank with confidence. The spins lie 8.4 Å or more apart and hardly couple, so they would be paramagnetic at all but the lowest temperatures.", "The gap depends on the order: in r²SCAN and on the same k-points, another state, with opposed spins and no net moment, has a gap that is 0.08 eV wider.", "Without a U, the gap in r²SCAN of a compound with moments on an open d shell can be several times too narrow."]}, "run_times": {"this_property": ["HSE06 single point with band energies (64 atoms, 8 k-points, bands at 2 k-points, spin-polarised): 66 s on 32 vCPUs (Intel Xeon).", "r²SCAN single point with independent-particle optics (64 atoms, 150 k-points, 415 bands, k·p interpolation between the k-points, spin-polarised): 2.8 min on 16 vCPUs (AMD EPYC).", "r²SCAN single point with independent-particle optics (64 atoms, 150 k-points, 1 k-point for the optics, 81 empty bands, spin-polarised): 2.2 min on 16 vCPUs (Intel Xeon).", "Together these used 1.9 vCPU-hours."]}}